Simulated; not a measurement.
{"formula": "KMo3Te3", "space_group": "P6_3/m", "property": "surface energy and work function", "of": {"face": "(1 0 -1 0)", "termination": "Te, with K at 0.27 Å, Te at 0.54 Å and Mo at 1.63 Å beneath it as cut"}, "method": {"name": "r²SCAN+rVV10 on a slab", "program": "dft", "known_error": "In our r²SCAN tests, work functions were 0.2 eV too low on average and up to 0.7 (37 faces of 16 crystals), and five elements' mean surface energies within 21% of measurement; compounds' are untested."}, "notes": ["The surface stress is rough: in our test on one face of a metal, it went from 0.8 to 1.9 N/m with the mesh and the thickness.", "The cut breaks 13.6 K–Te (3.59 to 3.69 Å) bonds per nm², for the two new faces together.", "The slab is bare and stoichiometric. A learned potential (PET-OMat) chose its cut and starting positions, from which r²SCAN+rVV10 relaxed it. A reconstruction may have been missed, and no other thickness was tried.", "The values leave out spin–orbit coupling."], "caution": "Some of these results are doubtful; see the notes after them.", "values": {"surface_energy_J_per_m2": 0.28, "work_function_eV": 3.27, "tensile_surface_stress_averaged_over_directions_N_per_m": 0.2, "outer_atoms_move_out_from_slab_middle_A": {"Te": 0.01}}, "structure": {"cell": {"a": 9.637, "c": 4.589}, "sites": [["K", "2c", "1/3", "2/3", 0.25], ["Mo", "6h", 0.031, 0.1711, 0.25], ["Te", "6h", 0.3659, 0.3009, 0.25]], "relaxed_in": "r²SCAN+rVV10", "starting_structure": "a calculated one from the Materials Project", "slab": {"atoms": 28, "thickness_A": 16.7, "surface_cell": {"a": 4.59, "b": 9.64, "gamma": 90.0}}}, "ground_state": {"method": "r²SCAN+rVV10", "program": "dft", "energy_above_hull_meV_per_atom": 0, "magnetic_order": "none"}, "notes_on_the_results": {"notes": ["The atoms of so soft a crystal can stay where the learned potential left them, with forces under the limit, so the outer atoms' moves are unsure.", "The remaining notes are on the crystal's structure and ground state.", "The ground state's bands, in r²SCAN+rVV10, touch or overlap only slightly, and that functional can close a real gap."]}, "run_times": {"this_property": ["The learned potential PET-OMat, first guess at the structure, which DFT may not use (14 atoms): 12 s on 4 vCPUs (Intel Xeon).", "The learned potential PET-OMat, screening and relaxations of candidate slabs, 3 runs (at most 128 atoms): from 76 s (1 face) to 4.7 min (14 faces) on 16 vCPUs (AMD EPYC), summing to 7.4 min.", "r²SCAN+rVV10 relaxation in a fixed cell, 3 runs (cell with vacuum): from 28 s (28 atoms, 32 k-points, 5 steps) to 2.4 min (56 atoms, 16 k-points, 6 steps) on 16 vCPUs, summing to 4.1 min.", "r²SCAN+rVV10 single point, 4 runs: from 22 s (14 atoms, 576 k-points) to 2.3 min (56 atoms, 36 k-points, cell with vacuum) on 16 vCPUs, summing to 5.0 min.", "r²SCAN+rVV10 single point, 2 runs (14 atoms): 59 s (756 k-points) and 1.9 min (672 k-points) on 4 vCPUs (Intel Xeon).", "Together these used 4.6 vCPU-hours.", "These runs were for 3 cuts of its faces together."]}}